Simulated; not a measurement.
{"property": "capture of carriers at a defect's level", "host": "wurtzite GaN", "formula": "GaN", "space_group": "P6_3mc", "defect": "As on a site of N next to Mg on a site of Ga", "symbol": "As_N–Mg_Ga", "level": "(0/-1)", "series": ["Capture at the levels of As_N–Mg_Ga in wurtzite GaN", "Capture at the (0/-1) level of As_N in wurtzite GaN, alone and with a neighbouring defect", "Capture at the (0/-1) level of Mg_Ga in wurtzite GaN, alone and with a neighbouring defect"], "method": "Every value is calculated by DFT, and not measured, in our plane-wave PAW DFT code. Each is under its method's name: the screened hybrid HSE06; DD-r²SCAN, which is r²SCAN with a share of 1/ε∞ = 0.184 of unscreened exact exchange; the middle-range hybrid HISS; or plain r²SCAN, whose gap is too narrow. The cell has 156 sites, on r²SCAN's lattice, with one mean-value k-point and smooth cutoffs centred on 480 eV (HSE06 and HISS) and 510 eV (DD-r²SCAN and r²SCAN). Each charge's start came from a search of many sites, shapes and spins in r²SCAN and HSE06, on an earlier build. HSE06 relaxed those starts. To find two states that a downhill path joins, one charge's structure is then given the other charge and relaxed. Each method relaxed both states at those spins, and followed each along the line through the minima, with closed shells kept unpolarised. Lower electronic states were searched for at both minima's structures, and not at the other points. The points take a looser SCF tolerance than the default, which moved a test's energy by under 0.2 meV. Where the carrier leaves its orbital on the defect, the difference of the two curves is extended as a straight line. Levels have Kumagai and Oba's correction (Phys. Rev. B 89, 195205), and count from that method's own band edges. The ions beyond the cell are added, as a second vibration that a point charge displaces, to the relaxation energies, Huang–Rhys factors, light, barriers and cross-sections. Cross-sections follow Alkauskas, Yan and Van de Walle (Phys. Rev. B 90, 075202), on each method's anharmonic curves. All take HSE06's electron–phonon coupling with the bands within 26 meV of the edge, uncorrected for the cell's charge, and a point charge's Sommerfeld factor at HSE06's harmonic mean mass. That analysis is by our own code. There is no spin–orbit coupling, dispersion term, vibrational entropy or narrowing of the gap by vibrations.", "lab_check": {"result": "This kind missed most of the marks that were set before it was compared with measurements. Only its levels passed. The figures are HSE06's, mostly for Si, Ge and GaN, and no gate oxide or silicon nitride was checked.", "levels": "Passed in HSE06 and DD-r²SCAN, and missed in the other two. 55 of 57 were found, and missed by 0.13 eV on average (10% of the gap), and by up to 0.67. DD-r²SCAN's missed by 0.13, HISS's by 0.18 and r²SCAN's by 0.28. Differences within a host missed by 0.14 eV, which is 90% of their mean size, though those over 0.2 eV had the right sign in 93% of pairs. The only three in oxides (Ga₂O₃ and ZnO) were all about 0.4 eV too shallow (34 to 71% of their depth). HSE06's gaps of GaN and AlN are 8% too narrow, and the other hybrids' 5 to 16% too wide. Oxides' gaps may be further off.", "relaxation_energies": "Missed. 20 were too large by 0.17 eV on average (53% of the measured mean), as an offset and not a factor, and the other hybrids' were larger still. In GaN about 0.07 eV of that comes from how the measured ones are defined. Changes within a host were good to 28%, and those over 0.1 eV had the right sign in 96% of pairs. Ten phonon energies were 37% too low, largely as they leave out the ions beyond the cell.", "light": "Missed. All 16 energies were too low, by 0.45 eV on average (17%; DD-r²SCAN's missed by 12% and HISS's by 11%) and by up to 1.3 in ZnO, though changes over 0.2 eV within a host all had the right sign. Ten widths in GaN were within 11% on average, but their order was unreliable.", "cross_sections": "Missed badly. 30 of 44 got a value. The 16 that release under three times their relaxation energy were off by a median factor of 10, and by up to 10⁵. The other 14 were off by a median factor of about 6,000, and by up to 10¹⁰ or more, nearly all too low, as were all 7 at attractive centres.", "barriers": "Missed. The cross-sections' own had a value for only 11, which missed by 0.02 eV on average, or as much as their size. Of the 16 classical barriers on the curves, 8 were under 0.1 eV, and the rest were 0.12 to 2.3 eV. So a high barrier or a small cross-section here doesn't show that the real capture is slow."}, "known_error": "A random sample, of 69 levels of 25 defects, was repeated in HSE06 in a cell about twice as large, at one k-point. In gaps over 2 eV the levels moved by 0.3% of the gap on average, the relaxation energies by 1.5% of their mean and the barriers by 5% of theirs. In narrower gaps those were 1.3%, 7% and 27%, the last mostly in a few cases. Cross-sections typically moved under twofold, but at worst by over 10⁵ (in Ge). By the later, fuller set of those repeats, about one in nine distances between the minima, and one in seven Huang–Rhys factors, moved by 10% or more. Searching 26 crossings in all coordinates changed their barriers by about 20% of their mean, and lowered 5 by over 0.1 eV. In a small cell, VASP's HSE06 repeated 172 sums of the two relaxation energies to 0.3% of their mean in the wider gaps, and to 0.5% in the narrower. In one more it ended in another electronic state, and was 55% higher. A barrier that rests on an extended curve is rough. Searching 61 defects again, with three times the random moves, found a lower state at 7 of their 183 stable charges (4%).", "definitions": "Q is the mass-weighted distance along the straight line from the higher charge's minimum (x = 0) to the lower's (x = 1). A charge's relaxation energy is its energy at the other's structure above its own minimum. Its phonon energy is from the cell's curvature along Q about that minimum, and its Huang–Rhys factor counts the phonons in its relaxation. A barrier on the curves is the least classical energy at which the two states meet, with the carrier at its band's edge. Tunnelling or a crossing off the line can make a real activation energy far lower, and a repulsive centre's field adds to it. Marcus's is (released − λ)²/4λ, for the mean relaxation energy λ, where the two are within twofold. A capture is inverted if it releases more than the final charge's relaxation energy. Light's energies are vertical ones, between the level and that band's edge. They're given where they lie in the gap and both charges keep the carrier on the defect, and don't show that it glows. A width is at half height, for a Gaussian. It takes one vibration along the line for all those in the cell, and so is narrower than they would give wherever soft and stiff ones both take part. A cross-section is for direct capture by many phonons alone, into one final structure, and is the coefficient over √(3kT/m), with the density-of-states mass. It leaves out capture through excited or hydrogen-like states, other vibrations, Auger capture and light, so a real one can be far larger. The carrier is taken to be in its band, though many oxides trap holes by themselves. A host's atom between the sites, with an empty site beside it, has sometimes just swung aside by about 1 Å, with its bonds whole. A small v is a vacancy.", "notes_with_values_in_HSE06_unless_they_name_another_method": ["Some of these results are doubtful; see the notes after them."], "band_gap_eV": {"HSE06": 3.21, "DD-r²SCAN": 3.69, "HISS": 4.06, "r²SCAN": 2.36}, "level_above_valence_band_eV": {"HSE06": 1.31, "DD-r²SCAN": 1.52, "HISS": 1.61, "r²SCAN": 0.86}, "distance_between_the_minima_u½Å": {"HSE06": 1.62, "DD-r²SCAN": 1.65, "HISS": 1.71, "r²SCAN": 1.47}, "longest_move_of_an_atom_Å": {"HSE06": 0.08, "DD-r²SCAN": 0.09, "HISS": 0.09, "r²SCAN": 0.08}, "part_of_each_relaxation_energy_from_ions_beyond_the_cell_eV": 0.14, "states": [{"charge": 0, "net_spin_μB": 1, "structure_in_HSE06": "One As lies on a 4-fold site of N, with 3 Ga at 2.29 Å and 1 Mg at 2.52 Å. One Mg lies 0.68 Å from a 4-fold site of Ga, with 4 N at 1.99 to 2.46 Å and 1 As at 2.52 Å. Those two atoms are 2.52 Å apart.", "relaxation_energy_eV": {"HSE06": 0.49, "DD-r²SCAN": 0.51, "HISS": 0.57, "r²SCAN": 0.41}, "phonon_energy_meV": {"HSE06": 33, "DD-r²SCAN": 33, "HISS": 34, "r²SCAN": 32}, "Huang_Rhys_factor": {"HSE06": 12.0, "DD-r²SCAN": 13.0, "HISS": 14.0, "r²SCAN": 9.8}}, {"charge": -1, "net_spin_μB": 0, "structure_in_HSE06": "One As lies on a 4-fold site of N, with 3 Ga at 2.25 Å and 1 Mg at 2.38 Å. One Mg lies 0.60 Å from a 4-fold site of Ga, with 4 N at 2.02 to 2.58 Å and 1 As at 2.38 Å. Those two atoms are 2.38 Å apart.", "relaxation_energy_eV": {"HSE06": 0.54, "DD-r²SCAN": 0.57, "HISS": 0.62, "r²SCAN": 0.47}, "phonon_energy_meV": {"HSE06": 37, "DD-r²SCAN": 37, "HISS": 38, "r²SCAN": 36}, "Huang_Rhys_factor": {"HSE06": 13.0, "DD-r²SCAN": 13.0, "HISS": 14.0, "r²SCAN": 11.0}}], "electron_capture": {"reaction": "As_N–Mg_Ga(0) + e⁻ → As_N–Mg_Ga(-1)", "centre": "neutral", "energy_released_eV": {"HSE06": 1.91, "DD-r²SCAN": 2.17, "HISS": 2.45, "r²SCAN": 1.51}, "Marcus's_barrier_eV": {"HSE06": 0.94, "DD-r²SCAN": 1.24, "HISS": 1.44, "r²SCAN": 0.65}, "emitted_light_eV": {"HSE06": 1.36, "DD-r²SCAN": 1.61, "HISS": 1.82, "r²SCAN": 1.04}, "its_width_at_0_K_eV": {"HSE06": 0.39, "DD-r²SCAN": 0.4, "HISS": 0.42, "r²SCAN": 0.38}, "absorbed_light_that_frees_the_carrier_eV": {"HSE06": 2.4, "DD-r²SCAN": 2.68, "HISS": 3.02, "r²SCAN": 1.91}, "doubts_on_the_cross_section": "In HSE06 the capture releases over three times its relaxation energy, where one vibration gives far too little, and other routes usually take over.", "direct_multiphonon_cross_section_at_300_K_cm²": {"HSE06": 2.1e-23, "DD-r²SCAN": "under 1e-24", "HISS": "under 1e-24", "r²SCAN": 3.4e-21}, "in_HSE06": {"coupling_eV_per_u½Å": 0.0041, "coupling_taken_at": "As_N–Mg_Ga(-1)", "Sommerfeld_factor_at_300_K": 1.0, "coefficient_at_300_K_cm³_per_s": 5.6e-16, "cross_section_cm²": {"150 K": 2.8e-24, "450 K": 1.9e-22}, "its_activation_energy_near_300_K_eV": 0.12}}, "hole_capture": {"reaction": "As_N–Mg_Ga(-1) + h⁺ → As_N–Mg_Ga(0)", "centre": "attractive", "energy_released_eV": {"HSE06": 1.31, "DD-r²SCAN": 1.52, "HISS": 1.61, "r²SCAN": 0.86}, "barrier_rests_on_an_extended_curve_in": "HSE06, DD-r²SCAN, HISS and r²SCAN", "Marcus's_barrier_eV": {"HSE06": 0.3, "DD-r²SCAN": 0.45, "HISS": 0.43, "r²SCAN": 0.1}, "emitted_light_eV": {"HSE06": 0.82, "DD-r²SCAN": 1.01, "HISS": 1.04, "r²SCAN": 0.45}, "its_width_at_0_K_eV": {"HSE06": 0.36, "DD-r²SCAN": 0.37, "HISS": 0.39, "r²SCAN": 0.34}, "absorbed_light_that_frees_the_carrier_eV": {"HSE06": 1.85, "DD-r²SCAN": 2.08, "HISS": 2.23, "r²SCAN": 1.33}, "doubts_on_the_cross_section": "With the coupling at As_N–Mg_Ga(-1) instead, HSE06 gives 3.6e-19 cm². An attractive centre often captures much faster through its hydrogen-like states.", "direct_multiphonon_cross_section_at_300_K_cm²": {"HSE06": 2.6e-20, "DD-r²SCAN": 1e-21, "HISS": 1.4e-21, "r²SCAN": 2.6e-18}, "its_range_among_the_hybrids_in_decades": 1.4, "in_HSE06": {"coupling_eV_per_u½Å": 0.0006, "coupling_taken_at": "As_N–Mg_Ga(0)", "Sommerfeld_factor_at_300_K": 12.0, "coefficient_at_300_K_cm³_per_s": 2.6e-13, "cross_section_cm²": {"150 K": 2.2e-20, "450 K": 4.8e-20}, "its_activation_energy_near_300_K_eV": 0.03}}, "agreement_between_methods": {"the_level_lies": {"in the gap's lower half": "HSE06, DD-r²SCAN, HISS and r²SCAN"}, "the_lower_barrier_on_the_curves_is": {"the hole's": "HSE06, DD-r²SCAN, HISS and r²SCAN"}, "the_electron's_capture_is": {"inverted": "HSE06, DD-r²SCAN, HISS and r²SCAN"}, "the_hole's_capture_is": {"inverted": "HSE06, DD-r²SCAN, HISS and r²SCAN"}, "range_of_λ_among_the_hybrids_as_percent_of_its_mean": 14}, "atoms_in_HSE06": {"orbital_that_takes_the_carrier": "By Löwdin's projections at x = 0.5 and one k-point, which can make like atoms differ, it has 54% on As1 (mostly p), 6% on N2 (mostly p), 6% on N1 (mostly p) and 6% on N3 (mostly p), and 4% on the half of the atoms that is furthest from the defect.", "bonds_and_near_distances_that_change_most_Å_from_0_to_-1": ["As1–Mg1 2.524 → 2.381", "N4–Mg1 2.457 → 2.581", "Ga2–As1 2.289 → 2.253", "Ga3–As1 2.289 → 2.253", "Ga1–As1 2.288 → 2.253", "Ga4–N2 1.931 → 1.897"], "columns": "atom | place at x = 0, in Å from the defect's middle | move to x = 1, in Å | moments at x = 0 and 1, in μB | Bader charges likewise", "nearest_atoms": ["As1 | 0.00 0.00 1.26 | 0.00 0.00 -0.06 | 0.48 0.00 | -0.85 -1.18", "Mg1 | 0.00 0.00 -1.26 | 0.00 0.00 0.08 | 0.05 0.00 | 1.67 1.67", "N1 | 1.73 0.99 -1.29 | 0.02 0.01 -0.05 | 0.06 0.00 | -1.79 -1.80", "N2 | 0.00 -1.99 -1.29 | 0.00 -0.02 -0.05 | 0.06 0.00 | -1.79 -1.80", "N3 | -1.73 0.99 -1.29 | -0.02 0.01 -0.05 | 0.06 0.00 | -1.79 -1.80", "Ga1 | -0.01 -2.14 2.07 | 0.00 0.07 0.03 | 0.03 0.00 | 1.50 1.46", "Ga2 | 1.86 1.06 2.07 | -0.06 -0.04 0.03 | 0.03 0.00 | 1.50 1.46", "Ga3 | -1.86 1.06 2.07 | 0.06 -0.04 0.03 | 0.03 0.00 | 1.50 1.46", "N4 | 0.00 0.00 -3.72 | 0.00 0.00 -0.04 | 0.00 0.00 | -1.74 -1.74", "Ga4 | 0.00 -1.92 -3.22 | 0.00 0.01 -0.02 | 0.01 0.00 | 1.66 1.67"]}, "curves_in_HSE06": {"columns": "x | Q in u½Å | the cell's energy in eV above its own minimum, of As_N–Mg_Ga(0) | of As_N–Mg_Ga(-1). Brackets mark a point that the curve leaves out, as one charge's electrons are changing their state there or before it, and a dash one that wasn't obtained.", "points": ["-2.79 | -4.52 | 2.598 | 5.139", "-2.04 | -3.30 | 1.397 | 3.402", "-1.33 | -2.15 | 0.597 | 2.053", "-0.64 | -1.03 | 0.138 | 1.043", "0.00 | 0.00 | 0.000 | 0.399", "0.25 | 0.40 | 0.022 | 0.227", "0.50 | 0.81 | 0.086 | 0.102", "0.75 | 1.21 | 0.195 | 0.026", "1.00 | 1.62 | 0.346 | 0.000", "1.58 | 2.56 | 0.871 | 0.146", "2.18 | 3.52 | (1.552) | 0.611", "2.76 | 4.47 | – | 1.413", "3.36 | 5.44 | – | 2.616"]}, "host_crystal": {"primitive_cell_Å": ["3.1839 0.0000 0.0000", "-1.5920 2.7574 0.0000", "0.0000 0.0000 5.1846"], "supercell_matrix": [[3, -1, 1], [-2, -3, 2], [1, -2, -2]], "nearest_image_Å": 12.6, "means_over_directions_in_r²SCAN": {"optical_permittivity": 5.43, "static_permittivity": 9.95, "mean_longitudinal_optical_phonon_meV": 91}, "masses_of_one_band_and_valley_in_HSE06": {"electron": {"density_of_states": 0.2, "harmonic_mean": 0.2}, "hole": {"density_of_states": 1.4, "harmonic_mean": 0.51}}}, "notes_on_the_results": {"notes_with_values_in_HSE06_unless_they_name_another_method": ["In the search for starts this pair at -1 lay above its separated parts at every Fermi level, so there it isn't bound, and would last only while they can't move."]}, "run_times": ["HSE06 relaxation and search for lower electronic states in our DFT code, 3 runs (156 atoms): 23 to 24 s each on one H100.", "HSE06 in our DFT code: both charges' relaxations, the points of both curves, and the searches for lower electronic states (156 atoms): 178 s on one H100.", "HSE06 relaxation of the perfect supercell, and band edges in the primitive cell, in our DFT code (156 atoms): 19 s on one H200.", "HSE06 electron–phonon couplings with the band edges in our DFT code (156 atoms): 142 s on one H100.", "DD-r²SCAN in our DFT code: both charges' relaxations, the points of both curves, and the searches for lower electronic states (156 atoms): 234 s on one H100.", "DD-r²SCAN relaxation of the perfect supercell, and band edges in the primitive cell, in our DFT code (156 atoms): 17 s on one H200.", "HISS in our DFT code: both charges' relaxations, the points of both curves, and the searches for lower electronic states (156 atoms): 253 s on one H100.", "HISS relaxation of the perfect supercell, and band edges in the primitive cell, in our DFT code (156 atoms): 28 s on one H200.", "r²SCAN in our DFT code: both charges' relaxations, the points of both curves, and the searches for lower electronic states (156 atoms): 953 s on 32 vCPUs (AMD EPYC 9755).", "r²SCAN relaxation of the perfect supercell, and band edges in the primitive cell, in our DFT code (156 atoms): 12 s on one H200."]}